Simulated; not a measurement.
{"formula": "Na2CrZrSe4", "space_group": "P2/m", "property": "magnetic ground state among collinear orders", "method": {"name": "r²SCAN", "program": "dft", "known_error": "On metals of V to Ni other than oxides and halides in our tests, it told rightly whether a magnet has a net moment or is an antiferromagnet in 82 of 96, made strong magnets' net moments 14% too large on average, and gave moments to 13 of 22 that have no magnetic order. Its competing phases and elements may have used any of our builds. Put on one zero, their energies agreed within 0.13 meV per atom in nine of ten, but about one magnetic run in fifty ended in another state."}, "notes": ["The moments are spins alone, and a site's is that within a sphere whose radius is about 0.4 of its atom's shortest bond.", "A label such as Se1 counts that element's sites, in the structure's order.", "The polarisation is averaged over about 0.1 eV.", "Moments that are too large can reverse the polarisation's sign, as they do in iron.", "In our tests r²SCAN made most magnetic metals' net moments too large, a few by over half. A weak moment can be several times too large, and even a large one may not be real.", "Without a U, r²SCAN can turn an insulating sulfide or selenide with moments into a metal, as r²SCAN did GaV₄S₈ in our tests, though most such metals had no gap in HSE06 either.", "r²SCAN puts the magnetic metals Cr, Fe and Co too low in energy beside many of their compounds, so this crystal's energy above the hull may be too high."], "caution": "Some of these results are doubtful; see the notes after them.", "values": {"magnetic_order": "ferromagnetic", "kind_of_order_is_decided_in_this_method": false, "net_moment_μB_per_formula_unit": 3.99, "magnetisation_T": 0.26, "site_moments_μB": {"Cr": 3.41, "Zr": 0.24, "Se1": -0.06, "Se2": -0.03}, "spin_polarisation_at_fermi_level_percent": 83, "list_of_orders": [{"order": "parallel spins", "energy_meV_per_magnetic_atom": 0}, {"order": "spins opposed in none of the Cr–Cr pairs at 3.90 Å, none at 6.68 Å and all at 7.20 Å", "energy_meV_per_magnetic_atom": 7.6}, {"order": "spins opposed in all of the Cr–Cr pairs at 3.90 Å, all at 6.68 Å and all at 7.20 Å", "energy_meV_per_magnetic_atom": 30}, {"order": "spins opposed in all of the Cr–Cr pairs at 3.90 Å, all at 6.68 Å and none at 7.20 Å", "energy_meV_per_magnetic_atom": 32}]}, "structure": {"cell": {"a": 6.679, "b": 3.904, "c": 7.204, "beta": 107.53}, "sites": [["Na", "1a", 0, 0, 0], ["Na", "1e", 0.5, 0.5, 0], ["Cr", "1f", 0, 0.5, 0.5], ["Zr", "1g", 0.5, 0, 0.5], ["Se", "2m", 0.2359, 0, 0.7146], ["Se", "2n", 0.2503, 0.5, 0.2823]], "relaxed_in": "r²SCAN", "starting_structure": "a calculated one from the Alexandria database"}, "ground_state": {"method": "r²SCAN", "program": "dft", "energy_above_hull_meV_per_atom": 28}, "notes_on_the_results": {"notes": ["By their coarse meshes of k-points, the list's energies can be several meV off.", "The magnetic order is undecided, since the lowest states are too close to rank with confidence. One of them has opposed spins and no net moment, and the values are for another.", "This is the lowest state found from nine collinear starts. The list's distances and energies, per Cr, are from rougher runs with fewer k-points, on the structure relaxed from parallel spins. With the two compared states relaxed and with the full k-points, the best other state lies 1.3 meV per Cr higher. The list leaves out further states, from +39 up.", "It isn't a half-metal: the minority spin has a gap of 1.46 eV, but the Fermi level lies 0.05 eV above it."]}}